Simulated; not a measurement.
{"formula": "C2H6N10", "space_group": "P-1", "property": "spin–orbit splittings at the band edges", "method": {"name": "r²SCAN with spin–orbit coupling", "program": "dft", "known_error": "In our tests on 11 semiconductors with no atom heavier than tellurium, r²SCAN's split-off energies were typically 5% under the measured ones (in Carrier and Wei, arXiv:cond-mat/0403409), while its gaps are usually too narrow, and its spin splittings have had only one test against measurement (Sakano et al., arXiv:1205.3005)."}, "notes": ["The bands, and so the gap, were made self-consistent with spin–orbit coupling, with no atom moved.", "The crystal has an inversion, which with time reversal keeps every level twofold, so no band's spins are split.", "Coordinates of k are in the reciprocal axes of the conventional cell.", "The remaining notes are on the crystal's structure and ground state.", "In a crystal of molecules, the gap in r²SCAN+rVV10 was typically 35 to 45% narrower than by G₀W₀ in our tests."], "values": {"r²SCAN_gap_without_the_coupling_eV": 4.59, "r²SCAN_gap_with_the_coupling_eV": 4.59, "valence_top_at": "Γ", "conduction_bottom_at": "near k = (0.48, 0.06, −0.46)", "valence_spin_splitting_meV": 0, "valence_spin_splitting_coefficient_α_eV_Å": 0, "conduction_spin_splitting_meV": 0, "conduction_spin_splitting_coefficient_α_eV_Å": 0}, "structure": {"cell": {"a": 5.157, "b": 7.071, "c": 9.94, "alpha": 102.67, "beta": 102.41, "gamma": 102.61}, "sites": [["C", "2i", 0.0851, 0.2402, 0.1645], ["C", "2i", 0.1705, 0.9144, 0.7195], ["H", "2i", 0.2501, 0.8661, 0.0253], ["H", "2i", 0.2291, 0.9662, 0.6333], ["H", "2i", 0.2683, 0.3747, 0.0359], ["H", "2i", 0.2787, 0.3749, 0.4915], ["H", "2i", 0.3831, 0.1703, 0.4406], ["H", "2i", 0.4769, 0.4163, 0.2123], ["N", "2i", 0.0876, 0.2057, 0.2939], ["N", "2i", 0.0863, 0.6988, 0.3844], ["N", "2i", 0.0999, 0.3593, 0.8393], ["N", "2i", 0.1357, 0.4049, 0.7217], ["N", "2i", 0.1433, 0.7725, 0.1937], ["N", "2i", 0.1689, 0.8594, 0.9202], ["N", "2i", 0.2594, 0.8091, 0.3323], ["N", "2i", 0.2938, 0.3504, 0.1349], ["N", "2i", 0.323, 0.2856, 0.4094], ["N", "2i", 0.3294, 0.956, 0.8482]], "relaxed_in": "r²SCAN+rVV10", "starting_structure": "a measured one from the Crystallography Open Database"}, "ground_state": {"method": "r²SCAN+rVV10", "program": "dft", "energy_above_hull_meV_per_atom": 287, "magnetic_order": "none"}, "notes_on_the_results": {"notes": ["Without the coupling, neither edge is a threefold level that lies clear of the other bands, so no split-off energy is given.", "The remaining notes are on the crystal's structure and ground state.", "Its volume ends 5% smaller than in the measured structure from which it began. The calculation leaves out thermal and zero-point expansion."]}, "run_times": {"this_property": ["r²SCAN single point (36 atoms, 36 k-points): 8 s on 4 vCPUs (AMD EPYC 9R45).", "r²SCAN single point (36 atoms, 140 k-points): 3 s on one H100 GPU.", "r²SCAN single point with band energies (36 atoms, 36 k-points, bands at 115 k-points): 22 s on 16 vCPUs (Intel Xeon).", "r²SCAN single point with band energies (36 atoms, 36 k-points, bands at 74 k-points): 3 s on one H100 GPU.", "r²SCAN single point with band energies (36 atoms, 36 k-points, bands at 15 k-points): 56 s on 4 vCPUs (AMD EPYC 7R43).", "r²SCAN+SOC single point with band energies (36 atoms, 36 k-points, with a search for the band edges over many further k-points): 30 s on 16 vCPUs (Intel Xeon).", "Together these used 18 vCPU-minutes and 5 s of an H100."]}}